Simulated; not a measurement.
{"material": "amorphous SiO₂/largely crystalline HfO₂ with an oxide layer of 50% Cs and 50% Nb", "family": "dipole layers between amorphous silica and largely crystalline hafnia", "design": {"dopant": "Cs", "codopant": "Nb", "share": 50}, "added_cations_1e14_per_cm2": {"Cs": 3.63, "Nb": 3.63}, "method": "Learned potentials made this structure. NEP89 quenched the two films, and PET-MAD relaxed them, and then, with every mass set to 25 u, melted the middle of the stack at 5000 K, held it at 3200 K for 4.5 ps, cooled it to 1400 K in 9 ps and then to 100 K, and relaxed it. r²SCAN at 500 eV (PAW, Γ point, dipole correction) then relaxed it for up to 12 steps, towards 0.12 eV/Å. Atoms tagged 0 stayed where the potentials put them, and those tagged 2 moved as one body. The undoped stacks' and crystalline oxides' values were calculated beforehand in the DFT code, with the same PAW files. A threshold shift is the vacuum step of a blank, which is the same stack with a layer of HfO₂, less this stack's.", "check_against_measurements": "This method missed its check: for six elements, differences between mean shifts were 0.32 V off, where 0.25 was allowed and predicting no change gives 0.44. That supports a large change's direction, and not its size. The other quantities are unchecked. No measured shift was compared for Cs. No measured shift was compared for Nb.", "limits": "There is no silicon channel, gate metal or fixed charge, and the layer was put at the interface by hand. The potentials have no explicit long-range electrostatics. PET-MAD's energies favour large dipoles more than r²SCAN's do, so it probably exaggerates differences between layers. The slab's free faces can set its gap. The melt's height is fixed by an assumed volume for each oxide, which the added thickness mostly repeats.", "note": "This is one small glass. Its step scatters from glass to glass by 0.6 to 1.2 V, depending on the layer, so only the mean of many is a prediction. A state's shares are as the DFT code divides it among the atoms, and another division would give other shares.", "zero_of_the_shifts": "The blank only adds HfO₂ to HfO₂, which should shift nothing, yet its vacuum step lies 0.26 ± 0.05 V from that of the stack with no layer, for an unknown cause. So the zero of these shifts is unsure by about that much, and those from the blank were mostly more negative than the measured ones.", "threshold_shift_of_all_cells_V": {"mean": -1.12, "standard_error": 0.103, "cells": 126, "mean_from_the_stack_with_no_layer": -0.86}, "r2SCAN": {"vacuum_step_hafnia_less_silica_eV": 0.596, "slab_gap_eV": 3.532, "highest_filled_state_shares": {"O": 0.95, "Si": 0.0, "Hf": 0.05, "Cs": 0.0, "Nb": 0.0}, "lowest_empty_state_shares": {"O": 0.34, "Si": 0.0, "Hf": 0.03, "Cs": 0.01, "Nb": 0.62}, "threshold_shift_V": -2.273, "largest_force_left_eV_per_angstrom": 0.081, "dopants": {"Cs": {"effective_coordination_number": 6.15, "oxygen_bond_angstrom": 3.125, "share_of_its_oxygens_on_Si": 0.57, "share_of_its_oxygens_on_Hf": 0.33}, "Nb": {"effective_coordination_number": 4.99, "oxygen_bond_angstrom": 1.951, "share_of_its_oxygens_on_Si": 0.11, "share_of_its_oxygens_on_Hf": 0.72}}, "Si_O_Si_bridges": 46, "oxygens_on_one_Si": 4, "O_O_bonds": 0}, "structure_from_the_learned_potentials": {"cell_angstrom": [10.5, 10.5, 30.0], "elements": "O O O O Si O O Si Si Si O O Si O O O O Si Si O O O O O Si Si O Si O O O O O Si Si Si O Si Si Si Si O O O O O O Si O O O O O O O O O O Si Si Si O O Si O O Si O O O Si O O O Hf O O Hf O O O Hf O O Hf O Hf Hf O O O O Hf Hf Hf O O O Hf Hf O O O O O O O Hf Hf Hf Hf O O Hf Hf O O O O Hf O O Hf Hf O Hf O Hf O O O Hf O O O O O O Hf O O O O O O O O Cs O O O Cs O Cs O Nb O O Nb Nb Cs O Nb O", "tags": "01001011111001110110111010011010100000000111001001101010000100000110111021211212122221222112111221122222221111111222111112112112121212122222121111111111111111111111", "positions_angstrom": [[6.782, 2.084, 7.382], [1.9, 7.02, 12.818], [2.41, 1.189, 8.18], [6.141, 0.869, 5.143], [1.852, 5.727, 11.94], [6.708, 7.78, 6.411], [5.115, 7.934, 11.835], [10.246, 0.727, 11.392], [0.092, 5.241, 9.649], [9.01, 8.713, 12.298], [2.215, 2.673, 11.532], [4.824, 8.987, 5.264], [7.979, 6.825, 6.829], [4.826, 2.454, 11.812], [4.717, 6.032, 9.874], [1.353, 5.958, 10.396], [10.348, 5.186, 8.064], [2.384, 0.32, 9.59], [8.436, 7.31, 9.756], [9.706, 1.882, 7.785], [1.125, 0.536, 10.588], [7.473, 8.758, 12.756], [6.906, 7.164, 10.128], [5.014, 4.557, 7.58], [5.088, 1.024, 11.025], [10.426, 5.354, 6.449], [1.465, 5.712, 5.997], [0.714, 3.269, 11.642], [2.238, 9.284, 9.13], [2.702, 5.34, 8.275], [0.105, 3.694, 10.187], [10.083, 3.88, 5.892], [10.286, 2.11, 12.257], [9.359, 0.531, 8.619], [7.016, 2.098, 5.77], [4.957, 0.007, 5.871], [5.346, 5.989, 5.321], [6.513, 0.741, 8.239], [1.21, 9.049, 7.903], [5.143, 7.518, 5.931], [9.977, 2.309, 6.238], [9.12, 8.461, 10.678], [9.805, 10.131, 12.467], [0.778, 4.605, 12.537], [9.336, 6.486, 5.954], [7.905, 10.429, 8.258], [3.699, 0.493, 10.455], [2.366, 6.455, 7.148], [0.948, 1.643, 5.904], [5.749, 0.028, 12.06], [6.065, 1.18, 9.73], [7.331, 5.355, 7.018], [9.24, 5.955, 10.185], [8.602, 1.874, 5.43], [3.925, 3.546, 9.738], [1.222, 7.476, 7.693], [6.362, 3.542, 5.369], [3.753, 7.246, 6.794], [2.174, 0.802, 6.584], [5.714, 6.576, 11.102], [5.979, 4.816, 6.299], [10.334, 9.829, 8.178], [5.356, 10.391, 7.468], [4.13, 4.898, 8.896], [1.809, 9.721, 6.555], [3.309, 4.906, 11.984], [3.62, 3.442, 11.326], [3.577, 0.885, 5.763], [9.189, 0.923, 10.18], [6.19, 5.487, 12.123], [5.872, 9.056, 12.739], [8.545, 7.534, 8.149], [7.616, 5.605, 23.031], [7.775, 9.509, 19.012], [2.364, 6.724, 23.328], [2.344, 7.23, 21.19], [0.091, 8.282, 16.188], [9.366, 1.473, 23.329], [4.186, 1.705, 19.168], [7.614, 8.131, 22.839], [9.25, 4.175, 20.603], [4.114, 4.14, 24.428], [4.106, 2.884, 22.844], [5.864, 8.097, 24.79], [2.364, 1.475, 23.329], [9.32, 6.86, 21.209], [5.866, 6.723, 23.322], [4.113, 9.39, 24.426], [2.367, 5.29, 24.857], [2.22, 0.06, 17.364], [5.726, 0.112, 17.403], [0.611, 8.131, 22.841], [5.867, 0.375, 19.372], [2.35, 0.688, 19.26], [4.136, 2.999, 20.71], [5.867, 5.289, 24.851], [0.612, 2.881, 22.846], [4.129, 8.124, 16.934], [2.185, 8.643, 17.044], [5.865, 1.473, 23.327], [9.365, 2.846, 24.799], [2.362, 8.097, 24.797], [5.864, 0.037, 24.854], [2.365, 0.039, 24.855], [4.114, 0.358, 23.035], [7.614, 2.881, 22.843], [9.26, 5.073, 17.466], [7.705, 8.242, 20.66], [7.597, 2.954, 20.722], [0.632, 3.33, 20.723], [4.199, 8.182, 20.742], [7.632, 1.517, 19.324], [4.443, 4.389, 19.11], [0.614, 9.386, 24.426], [7.615, 9.385, 24.424], [9.365, 0.036, 24.856], [2.448, 4.972, 17.463], [5.956, 9.368, 20.769], [9.332, 9.41, 20.995], [9.454, 0.413, 19.615], [9.685, 0.038, 17.637], [7.615, 0.356, 23.037], [8.981, 8.741, 17.394], [5.622, 9.102, 16.219], [9.364, 8.094, 24.794], [0.487, 8.013, 20.549], [0.597, 5.276, 19.576], [7.616, 4.139, 24.424], [4.316, 6.768, 19.31], [9.363, 5.288, 24.853], [2.407, 1.766, 21.172], [0.615, 4.138, 24.43], [3.722, 9.738, 19.666], [5.863, 2.848, 24.795], [9.736, 7.556, 18.854], [0.615, 0.354, 23.036], [0.616, 5.603, 23.037], [2.363, 2.848, 24.801], [9.366, 6.722, 23.324], [4.106, 8.133, 22.841], [9.383, 1.773, 21.224], [4.114, 5.607, 23.036], [7.364, 6.754, 19.194], [7.299, 4.332, 19.118], [0.614, 2.008, 19.218], [0.926, 9.874, 19.873], [0.716, 5.751, 15.046], [7.451, 3.676, 10.234], [1.821, 7.472, 18.677], [2.488, 4.27, 20.641], [2.352, 8.222, 15.076], [0.424, 2.614, 16.252], [5.34, 9.156, 14.24], [7.966, 5.632, 14.724], [5.871, 4.239, 21.202], [5.866, 5.485, 19.767], [9.712, 7.662, 13.282], [5.836, 1.686, 21.166], [2.54, 5.643, 19.061], [0.77, 7.399, 14.494], [3.986, 5.687, 14.948], [5.898, 6.889, 21.236], [9.109, 5.585, 19.124], [7.382, 8.226, 16.318]]}, "structure_after_r2SCAN": {"cell_angstrom": [10.5, 10.5, 30.0], "elements": "O O O O Si O O Si Si Si O O Si O O O O Si Si O O O O O Si Si O Si O O O O O Si Si Si O Si Si Si Si O O O O O O Si O O O O O O O O O O Si Si Si O O Si O O Si O O O Si O O O Hf O O Hf O O O Hf O O Hf O Hf Hf O O O O Hf Hf Hf O O O Hf Hf O O O O O O O Hf Hf Hf Hf O O Hf Hf O O O O Hf O O Hf Hf O Hf O Hf O O O Hf O O O O O O Hf O O O O O O O O Cs O O O Cs O Cs O Nb O O Nb Nb Cs O Nb O", "tags": "01001011111001110110111010011010100000000111001001101010000100000110111021211212122221222112111221122222221111111222111112112112121212122222121111111111111111111111", "positions_angstrom": [[6.782, 2.084, 7.382], [1.934, 7.059, 12.753], [2.41, 1.189, 8.18], [6.141, 0.869, 5.143], [1.85, 5.745, 11.921], [6.708, 7.78, 6.411], [5.146, 7.95, 11.829], [10.265, 0.718, 11.384], [0.081, 5.214, 9.648], [9.093, 8.658, 12.293], [2.234, 2.654, 11.564], [4.824, 8.987, 5.264], [7.979, 6.825, 6.829], [4.829, 2.446, 11.803], [4.707, 6.054, 9.853], [1.319, 5.973, 10.379], [10.348, 5.186, 8.064], [2.396, 0.314, 9.586], [8.447, 7.271, 9.756], [9.706, 1.882, 7.785], [1.14, 0.55, 10.572], [7.536, 8.742, 12.664], [6.911, 7.166, 10.116], [5.014, 4.557, 7.58], [5.095, 1.014, 11.021], [10.426, 5.354, 6.449], [1.465, 5.712, 5.997], [0.738, 3.262, 11.637], [2.245, 9.28, 9.122], [2.702, 5.34, 8.275], [0.155, 3.662, 10.162], [10.083, 3.88, 5.892], [10.283, 2.112, 12.236], [9.359, 0.531, 8.619], [7.016, 2.098, 5.77], [4.957, 0.007, 5.871], [5.346, 5.989, 5.321], [6.513, 0.741, 8.239], [1.21, 9.049, 7.903], [5.143, 7.518, 5.931], [9.977, 2.309, 6.238], [9.206, 8.374, 10.672], [9.857, 10.098, 12.435], [0.772, 4.613, 12.505], [9.336, 6.486, 5.954], [7.905, 10.429, 8.258], [3.711, 0.476, 10.45], [2.366, 6.455, 7.148], [0.948, 1.643, 5.904], [5.782, 0.03, 12.046], [6.064, 1.194, 9.722], [7.331, 5.355, 7.018], [9.191, 5.873, 10.162], [8.602, 1.874, 5.43], [3.917, 3.548, 9.736], [1.222, 7.476, 7.693], [6.362, 3.542, 5.369], [3.753, 7.246, 6.794], [2.174, 0.802, 6.584], [5.71, 6.589, 11.082], [5.979, 4.816, 6.299], [10.334, 9.829, 8.178], [5.356, 10.391, 7.468], [4.13, 4.898, 8.896], [1.809, 9.721, 6.555], [3.3, 4.91, 11.953], [3.624, 3.443, 11.326], [3.577, 0.885, 5.763], [9.196, 0.9, 10.182], [6.154, 5.479, 12.096], [5.942, 9.054, 12.727], [8.545, 7.534, 8.149], [7.884, 5.595, 23.027], [8.018, 9.479, 19.01], [2.632, 6.714, 23.323], [2.61, 7.215, 21.174], [0.294, 8.255, 16.187], [9.634, 1.463, 23.324], [4.443, 1.694, 19.15], [7.882, 8.122, 22.834], [9.524, 4.167, 20.621], [4.382, 4.131, 24.423], [4.374, 2.874, 22.84], [6.133, 8.087, 24.786], [2.632, 1.466, 23.325], [9.59, 6.84, 21.19], [6.134, 6.713, 23.318], [4.382, 9.38, 24.421], [2.635, 5.28, 24.853], [2.491, 0.007, 17.343], [5.992, 0.118, 17.392], [0.879, 8.121, 22.837], [6.125, 0.36, 19.383], [2.617, 0.665, 19.241], [4.396, 2.98, 20.703], [6.136, 5.279, 24.847], [0.88, 2.872, 22.842], [4.366, 8.11, 16.912], [2.414, 8.596, 17.035], [6.134, 1.464, 23.323], [9.633, 2.836, 24.795], [2.63, 8.088, 24.793], [6.132, 0.028, 24.85], [2.634, 0.03, 24.851], [4.382, 0.349, 23.031], [7.882, 2.871, 22.839], [9.505, 5.099, 17.456], [7.97, 8.222, 20.666], [7.872, 2.936, 20.724], [0.902, 3.301, 20.722], [4.458, 8.17, 20.744], [7.898, 1.496, 19.328], [4.708, 4.373, 19.111], [0.882, 9.376, 24.422], [7.883, 9.376, 24.42], [9.634, 0.026, 24.851], [2.726, 4.976, 17.437], [6.22, 9.345, 20.762], [9.597, 9.398, 20.982], [9.726, 0.399, 19.606], [9.925, -0.002, 17.621], [7.883, 0.346, 23.033], [9.179, 8.718, 17.419], [5.849, 9.114, 16.223], [9.632, 8.085, 24.789], [0.75, 8.007, 20.547], [0.867, 5.224, 19.543], [7.884, 4.13, 24.42], [4.591, 6.756, 19.31], [9.632, 5.279, 24.849], [2.666, 1.751, 21.15], [0.883, 4.128, 24.426], [3.985, 9.73, 19.679], [6.132, 2.839, 24.791], [9.991, 7.549, 18.853], [0.883, 0.345, 23.032], [0.885, 5.594, 23.033], [2.632, 2.838, 24.796], [9.635, 6.712, 23.32], [4.374, 8.124, 22.837], [9.662, 1.763, 21.208], [4.382, 5.597, 23.032], [7.624, 6.736, 19.193], [7.578, 4.313, 19.148], [0.878, 1.987, 19.201], [1.196, 9.852, 19.855], [0.852, 5.711, 15.011], [7.544, 3.556, 10.62], [2.092, 7.447, 18.667], [2.755, 4.259, 20.638], [2.549, 8.103, 15.06], [0.717, 2.8, 16.372], [5.489, 9.164, 14.246], [8.182, 5.537, 14.774], [6.131, 4.227, 21.214], [6.128, 5.476, 19.789], [9.792, 7.652, 13.316], [6.098, 1.672, 21.148], [2.824, 5.613, 19.056], [0.91, 7.381, 14.521], [4.212, 5.698, 14.917], [6.163, 6.872, 21.23], [9.368, 5.559, 19.138], [7.595, 8.222, 16.284]]}, "run_times": ["melt and quench of 2 cells with the learned potential PET-MAD, 64 runs (164 atoms): 2,175 to 7,073 s each on 4 vCPUs (AMD EPYC, Intel Xeon).", "r²SCAN relaxation, 127 runs (164 atoms): 113 to 1,420 s each on 16 vCPUs (AMD EPYC, Intel Xeon).", "HSE06 single point, 4 runs (164 atoms): 481 to 994 s each on 16 vCPUs (AMD EPYC, Intel Xeon)."]}